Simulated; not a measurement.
{"formula": "Ca4V2O9", "space_group": "P-3c1", "property": "refractive index and optical absorption", "method": {"name": "r²SCAN by independent particles, moved to HSE06's gap, without excitons, local fields, phonons or spin–orbit coupling", "program": "dft", "known_error": "In our tests on 54 crystals with direct gaps over 1.2 eV, it missed the refractive index measured below the gap by 3% on average, while Abbe numbers were about a quarter too high, and absorption near the edge was often only half the measured."}, "notes": ["The onsets share the error of HSE06's gap. In our tests on 25 oxides of early transition metals to which it gave 2 to 4 eV, HSE06 missed the measured gap, mostly an edge of absorption, by 0.4 eV on average, and was usually too wide.", "The remaining notes are on the crystal's structure and ground state.", "In our tests on thirteen oxides of pentavalent V, the gap in r²SCAN was from 13% narrower than the measured one to 30% wider, and more often wider."], "values": {"refractive_index_at_long_wavelengths": 2.12, "electronic_permittivity": 4.48, "refractive_index_at_589_nm": 2.2, "refractive_index_at_589_nm_by_polarisation": {"across c": 2.22, "along c": 2.15}, "birefringence_at_long_wavelengths": 0.065, "birefringence_at_589_nm": 0.074, "abbe_number": 17, "onset_of_direct_absorption_at_1_per_μm_eV": 3.69, "onset_above_band_gap_eV": 0.04, "onset_of_direct_absorption_at_10_per_μm_eV": 3.91, "direct_absorption_at_589_nm_per_μm": 0, "efficiency_of_an_ideal_solar_cell_0.5_μm_thick_by_direct_absorption_percent": 0.5}, "structure": {"cell": {"a": 5.496, "c": 14.283}, "sites": [["Ca", "4d", "1/3", "2/3", 0.0305], ["Ca", "4d", "1/3", "2/3", 0.3034], ["V", "4c", 0, 0, 0.1477], ["O", "6f", 0.2563, 0, 0.25], ["O", "12g", 0.0434, 0.3079, 0.9093]], "relaxed_in": "r²SCAN", "starting_structure": "a guess, made by putting other elements into a known structure and scaling its cell"}, "ground_state": {"method": "r²SCAN", "program": "dft", "energy_above_hull_meV_per_atom": 125, "magnetic_order": "none"}, "notes_on_the_results": {"notes": ["Every transition is moved up by 1.27 eV, which makes the least direct gap 3.68 eV, as in HSE06. The band gap in HSE06 is 3.65 eV, and without phonons nothing is absorbed between the two.", "The transition across r²SCAN's least direct gap, at M, is forbidden or nearly so: its Kane energy 2|p|²/m is under 0.01 eV. The first transition at that point whose mean Kane energy is 1 eV or more lies 2.67 eV higher.", "The polarisations' onsets lie close together: their spread, from where one reaches 1 per μm to where all do, is 0.01 eV.", "Up to 11 eV, the mean ε₂, smoothed, has 7 peaks, of which the lowest in energy and the most prominent are 5.2 at 4.6 eV, 5.4 at 6.4 eV, 6.3 at 7.3 eV and 4.6 at 9.0 eV."]}, "run_times": {"this_property": ["HSE06 single point with band energies (30 atoms, 36 k-points, bands at 4 k-points): 59 s on 16 vCPUs (AMD EPYC).", "r²SCAN single point with independent-particle optics, 2 runs (30 atoms, 50 k-points): 23 s (1 k-point for the optics, 102 empty bands) and 15 min (144 empty bands) on 4 vCPUs (AMD EPYC).", "Together these used 79 vCPU-minutes."]}}